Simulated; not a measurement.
{"formula": "CsAgPb2Cl6", "space_group": "P1", "property": "refractive index and optical absorption", "method": {"name": "r²SCAN with spin–orbit coupling, by independent particles, with the shift that would give HSE06's gap without the coupling, and without excitons, local fields or phonons", "program": "dft", "known_error": "In our tests it missed 15 measured gaps of compounds of Tl, Pb or Bi by 0.4 eV on average, mostly too low, and eight refractive indices were 4% too high."}, "notes": ["Each transition is smeared by 0.1 eV, which limits how well an onset is placed.", "If this is a halide perovskite, its gap with the coupling is far too narrow: in our tests by 0.5 eV with germanium, and in static cubic cells by 1.1 to 2.1 with tin and 1.5 with lead.", "The remaining notes are on the crystal's structure and ground state.", "r²SCAN+rVV10 puts Cu's and Ag's filled d levels too high, so such a compound's gap is typically 1 to 2 eV too narrow, and can close.", "With spin–orbit coupling a gap in r²SCAN+rVV10 is usually too narrow, so it needn't be nearer the real one than the gap without."], "values": {"refractive_index_at_long_wavelengths": 2.0, "electronic_permittivity": 4.0, "refractive_index_at_589_nm": 2.1, "refractive_index_at_589_nm_by_polarisation": {"at 30° from b": 2.06, "at 23° from a": 2.12, "at 37° from c": 2.14}, "birefringence_at_long_wavelengths": 0.064, "birefringence_at_589_nm": 0.085, "abbe_number": 11, "onset_of_direct_absorption_at_1_per_μm_eV": 2.86, "onset_above_band_gap_eV": 0.12, "onset_of_direct_absorption_at_10_per_μm_eV": 3.46, "direct_absorption_at_589_nm_per_μm": 0, "efficiency_of_an_ideal_solar_cell_0.5_μm_thick_by_direct_absorption_percent": 5.6}, "structure": {"cell": {"a": 7.443, "b": 7.199, "c": 7.643, "alpha": 64.84, "beta": 64.96, "gamma": 60.14}, "sites": [["Cs", "1a", 0, 0, 0], ["Ag", "1a", 0.466, 0.5513, 0.4246], ["Pb", "1a", 0.2025, 0.2475, 0.3062], ["Pb", "1a", 0.7143, 0.7484, 0.7741], ["Cl", "1a", 0.0409, 0.4734, 0.9706], ["Cl", "1a", 0.0722, 0.8716, 0.4807], ["Cl", "1a", 0.4064, 0.1564, 0.5971], ["Cl", "1a", 0.4658, 0.5042, 0.0914], ["Cl", "1a", 0.5427, 0.9395, 0.1055], ["Cl", "1a", 0.7671, 0.4641, 0.5648]], "relaxed_in": "r²SCAN+rVV10", "starting_structure": "a calculated one from the Alexandria database"}, "ground_state": {"method": "r²SCAN+rVV10", "program": "dft", "energy_above_hull_meV_per_atom": 77, "magnetic_order": "none"}, "notes_on_the_results": {"notes": ["Every transition is moved up by 0.49 eV, which without the coupling would make the least direct gap 3.81 eV, as in HSE06. The coupling narrows r²SCAN's least direct gap by 0.95 eV, to 2.37 eV, which the shift makes 2.86 eV. It narrows r²SCAN's band gap by 0.97 eV, and the same change turns the 3.71 eV in HSE06 into 2.74 eV.", "The polarisations' onsets lie close together: their spread, from where one reaches 1 per μm to where all do, is 0.02 eV.", "Up to 10 eV, the mean ε₂, smoothed by 0.1 eV, has a peak of 3.8 at 5.4 eV.", "Sunlight (AM1.5G) offers 3.6 mA/cm² above the band gap of 2.74 eV, of which a film 500 nm thick on a mirror, with no reflection at its front, absorbs 2.5 by direct transitions. With only the radiative loss of a perfect absorber with that gap, a film's efficiency would be 5.6%.", "Without the coupling, by the same functional and shift, absorption would reach 1 per μm at 3.85 eV, which is 0.14 eV above its band gap of 3.71 eV; the index at 589 nm would be 2.03; the Abbe number would be 17.8; a film's efficiency would be 0.2%."]}, "run_times": {"this_property": ["r²SCAN single point (10 atoms, 36 k-points): 22 s on 4 vCPUs (Intel Xeon).", "r²SCAN single point (10 atoms, 150 k-points): 14 s on 16 vCPUs (Intel Xeon).", "r²SCAN single point with band energies (10 atoms, 36 k-points, bands at 125 k-points): 14 s on 16 vCPUs (Intel Xeon).", "r²SCAN single point with band energies, 3 runs (10 atoms, 36 k-points): from 31 s (bands at 15 k-points) to 45 s (bands at 38 k-points) on 4 vCPUs (Intel Xeon), summing to 2.0 min.", "HSE06 single point with band energies (10 atoms, 3×3×3 k-mesh, bands at 8 k-points): 36 s on 16 vCPUs (Intel Xeon).", "r²SCAN+SOC single point with band energies (10 atoms, 36 k-points, with a search for the band edges over many further k-points): 25 s on 16 vCPUs (Intel Xeon).", "r²SCAN+SOC single point with independent-particle optics (10 atoms, 4×4×4 k-mesh, 8×8×8 k-mesh for the optics, 208 bands): 13 min on 16 vCPUs (Intel Xeon).", "r²SCAN single point with independent-particle optics (10 atoms, 4×4×4 k-mesh, 8×8×8 k-mesh for the optics, 104 bands): 1.8 min on 16 vCPUs (Intel Xeon).", "r²SCAN single point with independent-particle optics (10 atoms, 60 k-points, 104 bands, k·p interpolation between the k-points): 2.7 min on 4 vCPUs (Intel Xeon).", "Together these used 4.7 vCPU-hours."]}}